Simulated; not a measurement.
{"formula": "K3P11", "space_group": "Pbcn", "property": "effective masses", "method": {"name": "r²SCAN+rVV10 without spin–orbit coupling or phonons, as the bare bands' conductivity masses, averaged over each edge's carriers at 300 K", "program": "The DFT code and BoltzTraP2 26.3.1", "known_error": "We have no test on bands as narrow as its holes', whose masses depend strongly on the functional, and whose real carriers often hop as small polarons, while in our tests the electrons' masses of 12 semiconductors were 8% off HSE06's."}, "notes": ["A carrier's mass is the harmonic mean over directions.", "The distance to the next band is the least at one k-point, among the states within 0.1 eV of the edge.", "Coordinates of k are in the reciprocal axes of the conventional cell.", "The remaining notes are on the crystal's structure and ground state.", "The gap in r²SCAN+rVV10 is typically 20 to 30% too narrow, by our tests."], "structure": {"cell": {"a": 10.408, "b": 13.93, "c": 10.249}, "sites": [["K", "4c", 0, 0.2047, 0.25], ["K", "8d", 0.2298, 0.4877, 0.0791], ["P", "4c", 0, 0.9705, 0.25], ["P", "8d", 0.0174, 0.3491, 0.5004], ["P", "8d", 0.0802, 0.1326, 0.8865], ["P", "8d", 0.0822, 0.3783, 0.8187], ["P", "8d", 0.0965, 0.2132, 0.5627], ["P", "8d", 0.1825, 0.2409, 0.7606]], "relaxed_in": "r²SCAN+rVV10", "starting_structure": "a calculated one from the Materials Project"}, "values": {"electron_mass_mₑ": 1.3, "electron_masses_by_direction_mₑ": {"along a": 1.1, "along b": 1.3, "along c": 1.5}, "electron_density_of_states_mass_mₑ": 1.1, "effective_density_of_conduction_states_at_300_K_per_cm3": 3.1e+19, "conduction_bottom_at": "Γ", "distance_to_the_next_conduction_band_eV": 0.08, "hole_mass_mₑ": 6.6, "hole_masses_by_direction_mₑ": {"along c": 3.4, "along a": 8.5, "along b": 23}, "hole_density_of_states_mass_mₑ": 8.5, "effective_density_of_valence_states_at_300_K_per_cm3": 6.2e+20, "valence_top_at": "near k = (0, 0, 0.39)", "distance_to_the_next_valence_band_eV": 0.0}, "ground_state": {"method": "r²SCAN+rVV10", "program": "dft", "energy_above_hull_meV_per_atom": 0, "magnetic_order": "none"}, "run_times": {"this_property": ["r²SCAN+rVV10 single point with band energies, 7 runs (56 atoms, 8 k-points): from 11 s (bands at 1 k-point) to 3.3 min (bands at 320 k-points) on 16 vCPUs (AMD EPYC), summing to 11 min.", "BoltzTraP2, band interpolation and Boltzmann transport (56 atoms, 16 bands, 298 irreducible k-points): 5 s on 4 vCPUs (AMD EPYC).", "Together these used 3.0 vCPU-hours."]}}